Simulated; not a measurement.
{"formula": "CaAg3", "space_group": "Pmmn", "property": "relaxed structure and formation energy", "method": {"name": "r²SCAN", "program": "dft", "known_error": "On alloys and other crystals with few anions or none in our tests, it missed measured formation enthalpies by 0.05 eV per atom and volumes by 1.5% on average. Its competing phases and elements may have used any of our builds. Put on one zero, their energies agreed within 0.13 meV per atom in nine of ten, but about one magnetic run in fifty ended in another state."}, "notes": ["A learned potential took the relaxation's first steps, and DFT finished it. No distortion of lower symmetry was looked for, except any that an order of spins or orbitals brings, so the crystal may be unstable against one.", "The hull is built from a list of measured and predicted phases of these elements, in the same method. Most of those were relaxed by a learned potential and then loosely by DFT, which in a few left the potential's cell as it was.", "In our tests the cohesive energies of 22 transition metals missed by 0.4 eV per atom on average, and a compound carries its elements' errors in proportion.", "The states at the Fermi level are averaged over about 0.1 eV.", "A label such as Ag1 counts that element's sites, in the structure's order.", "The formation energy is relative to fcc Ca and fcc Ag."], "caution": "Some of these results are doubtful; see the notes after them.", "structure": {"origin_choice": 2, "cell": {"a": 4.889, "b": 6.168, "c": 5.477}, "sites": [["Ca", "2a", 0.25, 0.25, 0.147], ["Ag", "2b", 0.25, 0.75, 0.216], ["Ag", "4e", 0.25, 0.0075, 0.6536]], "relaxed_in": "r²SCAN", "before_relaxation": {"source": "a calculated one from the Alexandria database", "space_group": "Pmmn", "origin_choice": 2, "cell": {"a": 4.98, "b": 6.227, "c": 5.442}, "sites": [["Ca", "2a", 0.25, 0.25, 0.1538], ["Ag", "2b", 0.25, 0.75, 0.2046], ["Ag", "4e", 0.25, 0.0034, 0.6591]]}}, "values": {"formation_energy_eV_per_atom": -0.191, "energy_above_hull_meV_per_atom": 43, "cohesive_energy_eV_per_atom": 2.86, "band_gap_eV": 0.0, "states_at_fermi_level_per_eV_per_atom": 0.34, "unenhanced_sommerfeld_coefficient_mJ_per_K2_per_mol_of_atoms": 0.81, "density_g_per_cm3": 7.31, "volume_Å3_per_atom": 20.65, "magnetic_order": "none", "dimensions_of_bonding": 3, "is_polar": false, "nearest_neighbours_Å": {"Ag–Ag": 2.88, "Ca–Ag": 3.09}, "neighbours": {"Ca": "12 Ag (2 at 3.09, 6 at 3.11 and 4 at 3.15 Å) [anticuboctahedron]", "Ag1": "8 Ag (2 at 2.88, 4 at 2.95 and 2 at 3.47 Å) and 4 Ca (2 at 3.11 and 2 at 3.15 Å) [anticuboctahedron]", "Ag2": "8 Ag at 2.88 to 3.47 Å and 4 Ca (1 at 3.09, 2 at 3.11 and 1 at 3.15 Å) [anticuboctahedron]"}, "lowest_mixture_of_other_formulas": [{"formula": "Ca2Ag7", "space_group": "Cmcm", "share_of_atoms": 0.75, "formation_energy_eV_per_atom": -0.218, "structure_is_from": "the Materials Project"}, {"formula": "CaAg2", "space_group": "Imma", "share_of_atoms": 0.25, "formation_energy_eV_per_atom": -0.28, "structure_is_from": "the Materials Project"}], "energy_above_that_mixture_meV_per_atom": 43}, "notes_on_the_results": {"notes": ["Another structure of this formula, one from Alexandria in space group R-3m, lies 26 meV per atom below the crystal. That structure has a formation energy of −0.218 eV per atom and 21.3 Å³ per atom, and is listed with 12 atoms in its primitive cell. On its own mesh of k-points, that structure's gap is zero in r²SCAN.", "No lower state came from starting with parallel spins."]}, "run_times": {"relaxation_and_ground_state": ["The learned potential PET-MAD, first guess at the structure, which DFT may not use (8 atoms): 13 s on 4 vCPUs (AMD EPYC).", "r²SCAN single point, 5 runs (8 atoms): from 11 s (200 k-points, light settings) to 27 s (560 k-points) on 4 vCPUs (AMD EPYC), summing to 83 s.", "r²SCAN relaxation (8 atoms, 240 k-points, 6 steps): 11 s on 16 vCPUs (AMD EPYC).", "r²SCAN single point with band energies (8 atoms, 256 k-points, bands at 250 k-points): 14 s on 16 vCPUs (AMD EPYC).", "Together these used 13 vCPU-minutes."]}}